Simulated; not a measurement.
{"formula": "MgB2", "space_group": "P6/mmm", "property": "the optical frequencies, with the atoms that move in each", "method": {"name": "lattice dynamics at Γ, starting from the crystal as relaxed in r²SCANh", "program": "our DFT code", "run_in": "r²SCANh", "as_run": ["Our DFT code calculated the vibrations at Γ from displacements in r²SCANh, for the relaxed crystal. No second code here has checked a metal's vibrations in a hybrid."], "in_general": "The harmonic frequencies at the zone centre of the primitive cell are calculated in the ground state's own method and magnetic order, for a metal or an insulator. They leave out the longitudinal shift, anharmonicity and the rest of the zone, so they can't show that a crystal is stable. Against 15 or more crystals' measurements, r²SCAN's and HSE06's highest frequency was typically 2 or 3% off, more if soft. Our DFT code gives the force constants, or VASP the forces on displaced atoms, from which our own scripts take them. The scripts impose the crystal's symmetry and the acoustic sum rule, and find the modes."}, "notes": ["Our DFT code calculated the vibrations at Γ from displacements in r²SCANh, for the relaxed crystal. No second code here has checked a metal's vibrations in a hybrid."], "values": {"lowest_optical_vibration_at_Γ_in_cm⁻¹": 350, "highest_vibration_at_Γ_without_the_longitudinal_shift_in_cm⁻¹": 729}, "structure": {"cell": {"a": 3.074, "c": 3.487}, "sites": [["Mg", "1a", 0, 0, 0], ["B", "2d", "1/3", "2/3", 0.5]], "relaxed_in": "r²SCANh", "starting_structure": "a measured one from the Crystallography Open Database"}, "notes_on_the_results": {"notes": ["Optical vibrations at Γ in cm⁻¹, each with the element that has the largest share of its kinetic energy: 350 (×2, 53% B), 406 (53% B), 480 (×2, 100% B), 729 (100% B).", "Each element's frequency in cm⁻¹, if one of its atoms moved in every primitive cell, all in step, with the other atoms held, as a root mean square over sites and directions: Mg 254 and B 449. That leaves out the forces between an atom and its own copies, the nearest 3.1 Å away, so an atom that moved alone could be far faster. The root mean square of all the frequencies at Γ, with the three acoustic ones as zero, is 395 cm⁻¹."]}, "run_times": {"this_calculation": ["Our DFT code, r²SCANh finite-difference Γ-point phonons with their ground state (3 atoms, 8,379 k-points): 7.0 min on 32 vCPUs (Intel Xeon).", "Our DFT code, r²SCAN single point with band energies (3 atoms, 1,859 k-points, bands at 500 k-points): 3 s on 4 vCPUs (Intel Xeon).", "Together these used 3.8 vCPU-hours."]}}